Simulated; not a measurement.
{"material": "amorphous Ta₀.₉Zr₀.₁O₂.₄₅ on 4H-SiC", "family": "amorphous insulators on GaN and silicon carbide", "design": {"channel": "4H-SiC", "host": "Ta", "guest": "Zr", "share": 0.1, "nitrogen": 0}, "what": "one periodic stack of amorphous Ta₀.₉Zr₀.₁O₂.₄₅ and 4H-SiC(0001), with two interfaces", "formula": "Ta24Zr3C120H24O78Si120", "method": "Quenched from the melt with the learned potential PET-MAD, and partly relaxed in r²SCAN with the channel's inner planes held. The barriers use this stack's line-up, HSE06 edges for the channel, and dielectric-dependent PBE0 edges for the vibrating glass. The channel is two mirrored halves, whose backs are capped with hydrogen and face each other across a gap.", "check_against_measurements": {"summary": "Barriers for holes were compared with 18 photoemission values from three groups, mostly of simple oxides on GaN. A change of insulator within one group's values was 0.63 eV off, against 1.03 eV for predicting no change, but among the metal oxides alone it was hardly better than predicting no change. Barriers for electrons failed the same check (1.6 eV off, no better than no change), and oxynitrides, the interface's own dipole and the other properties are unchecked.", "properties": {"barrier for holes": {"bar": "missed, with an error in a change of 0.63 eV, where 0.5 was allowed and predicting no change gives 1.03", "least_change_taken_as_resolved": "0.65 eV"}}, "failed": {"barrier for electrons": "an error in a change of 1.63 eV, against a bar of 0.50 and 1.60 for predicting no change"}}, "caveats": ["The hybrid's gaps of these glasses can miss those of real films by about 2 eV either way. Silica's is 9.9 eV against a measured 8.9 (Afanas'ev and Stesmans, 2000), and MgO's barriers on GaN are 2.3 eV for holes and 0.1 for electrons, against a measured 1.2 and 2.8 (Supardan and colleagues, 2019)."], "caution": "Some of these results are doubtful; see the notes after them.", "quench_ps": 13.8, "barriers_ev": {"electrons": 0.023, "holes": 2.465}, "r2scan_gap_at_one_k_point_ev": 2.15, "largest_force_left_ev_angstrom": 0.072, "structure_from_learned_potential": {"lattice_angstrom": [[9.228, 5.328, 0.0], [-9.228, 5.328, 0.0], [0.0, 0.0, 45.893]], "sites_fractional": [["Si", 0.9996, 0.5039, 0.5967], ["Si", 0.1623, 0.8363, 0.5979], ["Si", 0.997, 0.9993, 0.5977], ["Si", 0.1638, 0.3394, 0.5976], ["Si", 0.3309, 0.6693, 0.5979], ["Si", 0.3345, 0.1692, 0.5967], ["Si", 0.4967, 0.5023, 0.5976], ["Si", 0.6676, 0.8389, 0.5984], ["Si", 0.5009, 0.0057, 0.5972], ["Si", 0.6678, 0.3371, 0.5967], ["Si", 0.8348, 0.6717, 0.5976], ["Si", 0.8341, 0.1667, 0.5975], ["C", 0.1661, 0.6709, 0.5836], ["C", 0.3321, 0.0013, 0.5837], ["C", 0.1658, 0.1701, 0.5852], ["C", 0.3323, 0.5032, 0.5835], ["C", 0.4993, 0.8365, 0.5848], ["C", 0.5002, 0.3373, 0.5835], ["C", 0.6649, 0.669, 0.5849], ["C", 0.8332, 0.0014, 0.5831], ["C", 0.6683, 0.17, 0.5835], ["C", 0.833, 0.5036, 0.5839], ["C", 0.9989, 0.8363, 0.5827], ["C", 0.9975, 0.3356, 0.5833], ["Si", 0.1667, 0.6677, 0.5425], ["Si", 0.3328, 0.9998, 0.5425], ["Si", 0.1662, 0.1671, 0.543], ["Si", 0.3331, 0.5005, 0.5425], ["Si", 0.4999, 0.8339, 0.5429], ["Si", 0.5, 0.3342, 0.5423], ["Si", 0.6664, 0.6673, 0.543], ["Si", 0.8333, 0.9999, 0.5424], ["Si", 0.6672, 0.1672, 0.5424], ["Si", 0.8334, 0.5007, 0.5425], ["Si", 0.9998, 0.8338, 0.5422], ["Si", 0.9994, 0.3335, 0.5424], ["C", 0.1667, 0.5, 0.5287], ["C", 0.3333, 0.8333, 0.5287], ["C", 0.1667, 1.0, 0.5287], ["C", 0.3333, 0.3333, 0.5287], ["C", 0.5, 0.6667, 0.5287], ["C", 0.5, 0.1667, 0.5287], ["C", 0.6667, 0.5, 0.5287], ["C", 0.8333, 0.8333, 0.5287], ["C", 0.6667, 1.0, 0.5287], ["C", 0.8333, 0.3333, 0.5287], ["C", 0.0, 0.6667, 0.5287], ["C", 0.0, 0.1667, 0.5287], ["Si", 0.1667, 0.5, 0.4874], ["Si", 0.3333, 0.8333, 0.4874], ["Si", 0.1667, 1.0, 0.4874], ["Si", 0.3333, 0.3333, 0.4874], ["Si", 0.5, 0.6667, 0.4874], ["Si", 0.5, 0.1667, 0.4874], ["Si", 0.6667, 0.5, 0.4874], ["Si", 0.8333, 0.8333, 0.4874], ["Si", 0.6667, 1.0, 0.4874], ["Si", 0.8333, 0.3333, 0.4874], ["Si", 0.0, 0.6667, 0.4874], ["Si", 0.0, 0.1667, 0.4874], ["C", 0.1667, 0.6667, 0.4737], ["C", 0.3333, 0.0, 0.4737], ["C", 0.1667, 0.1667, 0.4737], ["C", 0.3333, 0.5, 0.4737], ["C", 0.5, 0.8333, 0.4737], ["C", 0.5, 0.3333, 0.4737], ["C", 0.6667, 0.6667, 0.4737], ["C", 0.8333, 0.0, 0.4737], ["C", 0.6667, 0.1667, 0.4737], ["C", 0.8333, 0.5, 0.4737], ["C", 0.0, 0.8333, 0.4737], ["C", 0.0, 0.3333, 0.4737], ["Si", 0.1667, 0.6667, 0.4325], ["Si", 0.3333, 0.0, 0.4325], ["Si", 0.1667, 0.1667, 0.4325], ["Si", 0.3333, 0.5, 0.4325], ["Si", 0.5, 0.8333, 0.4325], ["Si", 0.5, 0.3333, 0.4325], ["Si", 0.6667, 0.6667, 0.4325], ["Si", 0.8333, 0.0, 0.4325], ["Si", 0.6667, 0.1667, 0.4325], ["Si", 0.8333, 0.5, 0.4325], ["Si", 0.0, 0.8333, 0.4325], ["Si", 0.0, 0.3333, 0.4325], ["C", 1.0, 0.5, 0.4189], ["C", 0.1667, 0.8333, 0.4189], ["C", 0.0, 0.0, 0.4189], ["C", 0.1667, 0.3333, 0.4189], ["C", 0.3333, 0.6667, 0.4189], ["C", 0.3333, 0.1667, 0.4189], ["C", 0.5, 0.5, 0.4189], ["C", 0.6667, 0.8333, 0.4189], ["C", 0.5, 1.0, 0.4189], ["C", 0.6667, 0.3333, 0.4189], ["C", 0.8333, 0.6667, 0.4189], ["C", 0.8333, 0.1667, 0.4189], ["Si", 1.0, 0.5, 0.3777], ["Si", 0.1667, 0.8333, 0.3777], ["Si", 0.0, 0.0, 0.3777], ["Si", 0.1667, 0.3333, 0.3777], ["Si", 0.3333, 0.6667, 0.3777], ["Si", 0.3333, 0.1667, 0.3777], ["Si", 0.5, 0.5, 0.3777], ["Si", 0.6667, 0.8333, 0.3777], ["Si", 0.5, 1.0, 0.3777], ["Si", 0.6667, 0.3333, 0.3777], ["Si", 0.8333, 0.6667, 0.3777], ["Si", 0.8333, 0.1667, 0.3777], ["C", 0.1667, 0.6667, 0.3639], ["C", 0.3333, 0.0, 0.3639], ["C", 0.1667, 0.1667, 0.3639], ["C", 0.3333, 0.5, 0.3639], ["C", 0.5, 0.8333, 0.3639], ["C", 0.5, 0.3333, 0.3639], ["C", 0.6667, 0.6667, 0.3639], ["C", 0.8333, 0.0, 0.3639], ["C", 0.6667, 0.1667, 0.3639], ["C", 0.8333, 0.5, 0.3639], ["C", 0.0, 0.8333, 0.3639], ["C", 0.0, 0.3333, 0.3639], ["H", 0.1667, 0.6667, 0.3406], ["H", 0.3333, 0.0, 0.3406], ["H", 0.1667, 0.1667, 0.3406], ["H", 0.3333, 0.5, 0.3406], ["H", 0.5, 0.8333, 0.3406], ["H", 0.5, 0.3333, 0.3406], ["H", 0.6667, 0.6667, 0.3406], ["H", 0.8333, 0.0, 0.3406], ["H", 0.6667, 0.1667, 0.3406], ["H", 0.8333, 0.5, 0.3406], ["H", 0.0, 0.8333, 0.3406], ["H", 0.0, 0.3333, 0.3406], ["Si", 0.9998, 0.5022, 0.9982], ["Si", 0.1637, 0.8341, 0.9973], ["Si", 0.0038, 0.002, 0.9994], ["Si", 0.1747, 0.3374, 0.9995], ["Si", 0.3373, 0.6702, 0.0002], ["Si", 0.3385, 0.1735, 0.0003], ["Si", 0.5052, 0.5026, 0.0007], ["Si", 0.666, 0.8326, 0.0008], ["Si", 0.5036, 0.0024, 0.0011], ["Si", 0.6729, 0.3351, 0.9994], ["Si", 0.8357, 0.6686, 0.0005], ["Si", 0.8372, 0.1693, 0.9993], ["C", 0.1672, 0.6687, 0.0119], ["C", 0.3336, 0.0012, 0.0121], ["C", 0.1697, 0.1691, 0.014], ["C", 0.338, 0.5042, 0.014], ["C", 0.5016, 0.8357, 0.0148], ["C", 0.5061, 0.3357, 0.0138], ["C", 0.6695, 0.669, 0.0141], ["C", 0.8353, 0.0015, 0.0125], ["C", 0.6703, 0.168, 0.0138], ["C", 0.8358, 0.5015, 0.0138], ["C", 0.0021, 0.8355, 0.0138], ["C", 0.0044, 0.3366, 0.0124], ["Si", 0.1662, 0.667, 0.054], ["Si", 0.3326, 0.9997, 0.0542], ["Si", 0.1671, 0.1671, 0.0548], ["Si", 0.3339, 0.5007, 0.0548], ["Si", 0.5001, 0.8336, 0.0553], ["Si", 0.5013, 0.3337, 0.0548], ["Si", 0.6671, 0.667, 0.055], ["Si", 0.8338, 0.0004, 0.0544], ["Si", 0.6675, 0.167, 0.0548], ["Si", 0.8339, 0.5001, 0.0547], ["Si", 0.0008, 0.8338, 0.0546], ["Si", 0.0009, 0.3342, 0.0541], ["C", 0.1667, 0.5, 0.0685], ["C", 0.3333, 0.8333, 0.0685], ["C", 0.1667, 1.0, 0.0685], ["C", 0.3333, 0.3333, 0.0685], ["C", 0.5, 0.6667, 0.0685], ["C", 0.5, 0.1667, 0.0685], ["C", 0.6667, 0.5, 0.0685], ["C", 0.8333, 0.8333, 0.0685], ["C", 0.6667, 1.0, 0.0685], ["C", 0.8333, 0.3333, 0.0685], ["C", 0.0, 0.6667, 0.0685], ["C", 0.0, 0.1667, 0.0685], ["Si", 0.1667, 0.5, 0.1097], ["Si", 0.3333, 0.8333, 0.1097], ["Si", 0.1667, 1.0, 0.1097], ["Si", 0.3333, 0.3333, 0.1097], ["Si", 0.5, 0.6667, 0.1097], ["Si", 0.5, 0.1667, 0.1097], ["Si", 0.6667, 0.5, 0.1097], ["Si", 0.8333, 0.8333, 0.1097], ["Si", 0.6667, 1.0, 0.1097], ["Si", 0.8333, 0.3333, 0.1097], ["Si", 0.0, 0.6667, 0.1097], ["Si", 0.0, 0.1667, 0.1097], ["C", 0.1667, 0.6667, 0.1235], ["C", 0.3333, 0.0, 0.1235], ["C", 0.1667, 0.1667, 0.1235], ["C", 0.3333, 0.5, 0.1235], ["C", 0.5, 0.8333, 0.1235], ["C", 0.5, 0.3333, 0.1235], ["C", 0.6667, 0.6667, 0.1235], ["C", 0.8333, 0.0, 0.1235], ["C", 0.6667, 0.1667, 0.1235], ["C", 0.8333, 0.5, 0.1235], ["C", 0.0, 0.8333, 0.1235], ["C", 0.0, 0.3333, 0.1235], ["Si", 0.1667, 0.6667, 0.1646], ["Si", 0.3333, 0.0, 0.1646], ["Si", 0.1667, 0.1667, 0.1646], ["Si", 0.3333, 0.5, 0.1646], ["Si", 0.5, 0.8333, 0.1646], ["Si", 0.5, 0.3333, 0.1646], ["Si", 0.6667, 0.6667, 0.1646], ["Si", 0.8333, 0.0, 0.1646], ["Si", 0.6667, 0.1667, 0.1646], ["Si", 0.8333, 0.5, 0.1646], ["Si", 0.0, 0.8333, 0.1646], ["Si", 0.0, 0.3333, 0.1646], ["C", 1.0, 0.5, 0.1782], ["C", 0.1667, 0.8333, 0.1782], ["C", 0.0, 0.0, 0.1782], ["C", 0.1667, 0.3333, 0.1782], ["C", 0.3333, 0.6667, 0.1782], ["C", 0.3333, 0.1667, 0.1782], ["C", 0.5, 0.5, 0.1782], ["C", 0.6667, 0.8333, 0.1782], ["C", 0.5, 1.0, 0.1782], ["C", 0.6667, 0.3333, 0.1782], ["C", 0.8333, 0.6667, 0.1782], ["C", 0.8333, 0.1667, 0.1782], ["Si", 1.0, 0.5, 0.2195], ["Si", 0.1667, 0.8333, 0.2195], ["Si", 0.0, 0.0, 0.2195], ["Si", 0.1667, 0.3333, 0.2195], ["Si", 0.3333, 0.6667, 0.2195], ["Si", 0.3333, 0.1667, 0.2195], ["Si", 0.5, 0.5, 0.2195], ["Si", 0.6667, 0.8333, 0.2195], ["Si", 0.5, 1.0, 0.2195], ["Si", 0.6667, 0.3333, 0.2195], ["Si", 0.8333, 0.6667, 0.2195], ["Si", 0.8333, 0.1667, 0.2195], ["C", 0.1667, 0.6667, 0.2332], ["C", 0.3333, 0.0, 0.2332], ["C", 0.1667, 0.1667, 0.2332], ["C", 0.3333, 0.5, 0.2332], ["C", 0.5, 0.8333, 0.2332], ["C", 0.5, 0.3333, 0.2332], ["C", 0.6667, 0.6667, 0.2332], ["C", 0.8333, 0.0, 0.2332], ["C", 0.6667, 0.1667, 0.2332], ["C", 0.8333, 0.5, 0.2332], ["C", 0.0, 0.8333, 0.2332], ["C", 0.0, 0.3333, 0.2332], ["H", 0.1667, 0.6667, 0.2565], ["H", 0.3333, 0.0, 0.2565], ["H", 0.1667, 0.1667, 0.2565], ["H", 0.3333, 0.5, 0.2565], ["H", 0.5, 0.8333, 0.2565], ["H", 0.5, 0.3333, 0.2565], ["H", 0.6667, 0.6667, 0.2565], ["H", 0.8333, 0.0, 0.2565], ["H", 0.6667, 0.1667, 0.2565], ["H", 0.8333, 0.5, 0.2565], ["H", 0.0, 0.8333, 0.2565], ["H", 0.0, 0.3333, 0.2565], ["O", 0.0179, 0.0074, 0.9642], ["O", 0.3404, 0.5172, 0.9183], ["Ta", 0.4185, 0.5894, 0.8392], ["O", 0.4071, 0.2733, 0.6831], ["O", 0.1925, 0.9606, 0.7453], ["O", 0.5113, 0.3733, 0.9095], ["O", 0.5122, 0.9963, 0.9647], ["O", 0.535, 0.2194, 0.8543], ["Zr", 0.179, 0.0358, 0.9372], ["O", 0.1222, 0.6725, 0.7847], ["O", 0.6501, 0.516, 0.6823], ["O", 0.8322, 0.42, 0.7381], ["O", 0.664, 0.1024, 0.7566], ["O", 0.8454, 0.8565, 0.6785], ["O", 0.9533, 0.8047, 0.7807], ["O", 0.9845, 0.1426, 0.6827], ["O", 0.1428, 0.8408, 0.6332], ["O", 0.0915, 0.8824, 0.9047], ["O", 0.26, 0.4256, 0.6833], ["O", 0.814, 0.4792, 0.9137], ["O", 0.3541, 0.6891, 0.9646], ["O", 0.9291, 0.23, 0.738], ["O", 0.693, 0.3281, 0.9642], ["O", 0.3789, 0.6917, 0.7638], ["Ta", 0.1845, 0.537, 0.7781], ["O", 0.2545, 0.6728, 0.6886], ["O", 0.1975, 0.4895, 0.7368], ["O", 0.2691, 0.4947, 0.8079], ["O", 0.209, 0.9873, 0.814], ["O", 0.3568, 0.1739, 0.6322], ["Ta", 0.1539, 0.5096, 0.6573], ["O", 0.4655, 0.1606, 0.7337], ["O", 0.0025, 0.3682, 0.7857], ["Ta", 0.8362, 0.3249, 0.9377], ["O", 0.9836, 0.9838, 0.6335], ["O", 0.6586, 0.3302, 0.6326], ["O", 0.67, 0.561, 0.7944], ["O", 0.5106, 0.7506, 0.8157], ["O", 0.8497, 0.685, 0.6327], ["Ta", 0.6416, 0.3446, 0.8889], ["O", 0.4644, 0.227, 0.8029], ["O", 0.3425, 0.1898, 0.9645], ["O", 0.3627, 0.0277, 0.9167], ["O", 0.2033, 0.3465, 0.9646], ["O", 0.543, 0.6797, 0.8716], ["Ta", 0.7905, 0.4965, 0.7024], ["O", 0.832, 0.9354, 0.8597], ["Ta", 0.81, 0.0032, 0.6619], ["O", 0.689, 0.0312, 0.6884], ["O", 0.6768, 0.8579, 0.6338], ["O", 0.0162, 0.3789, 0.9131], ["O", 0.9479, 0.6487, 0.6848], ["O", 0.5035, 0.4927, 0.9655], ["Ta", 0.2793, 0.0996, 0.7136], ["O", 0.7319, 0.4756, 0.8564], ["O", 0.2022, 0.2164, 0.724], ["O", 0.0115, 0.5102, 0.6325], ["O", 0.6935, 0.2164, 0.9076], ["Ta", 0.509, 0.8487, 0.9424], ["O", 0.4822, 0.4978, 0.6343], ["O", 0.8368, 0.1506, 0.6328], ["O", 0.838, 0.6685, 0.9655], ["O", 0.2423, 0.5426, 0.8634], ["O", 0.9834, 0.498, 0.9621], ["Ta", 0.8222, 0.2947, 0.7666], ["O", 0.1483, 0.8368, 0.9615], ["Ta", 0.4271, 0.0557, 0.8233], ["O", 0.3144, 0.6561, 0.6333], ["O", 0.7637, 0.6155, 0.7321], ["Ta", 0.07, 0.2885, 0.7099], ["Ta", 0.1904, 0.5402, 0.9018], ["O", 0.4733, 0.8807, 0.7269], ["Ta", 0.3669, 0.6748, 0.7189], ["O", 0.1579, 0.3627, 0.6327], ["Ta", 0.1628, 0.8726, 0.7817], ["Ta", 0.5074, 0.1811, 0.6557], ["Ta", 0.9909, 0.8265, 0.6605], ["Ta", 0.6165, 0.3955, 0.8213], ["O", 0.499, 0.6297, 0.7024], ["O", 0.6527, 0.9238, 0.9126], ["O", 0.3676, 0.9234, 0.7861], ["Zr", 0.9392, 0.6859, 0.9287], ["O", 0.7483, 0.3559, 0.7979], ["O", 0.8414, 0.1857, 0.9633], ["O", 0.8081, 0.7375, 0.9081], ["O", 0.5083, 0.0331, 0.6328], ["O", 0.36, 0.7667, 0.9098], ["Ta", 0.3578, 0.3707, 0.9374], ["Ta", 0.7207, 0.8252, 0.8875], ["O", 0.6703, 0.2782, 0.6902], ["O", 0.5879, 0.0363, 0.8155], ["Ta", 0.5769, 0.0849, 0.7151], ["O", 0.2198, 0.21, 0.9154], ["O", 0.4193, 0.0342, 0.687], ["Zr", 0.546, 0.8907, 0.7814], ["O", 0.1425, 0.968, 0.6866], ["O", 0.3336, 0.9217, 0.8564], ["O", 0.692, 0.8281, 0.7651], ["Ta", 0.4558, 0.4679, 0.6743], ["O", 0.0128, 0.4101, 0.6879], ["Ta", 0.7658, 0.7044, 0.7671], ["O", 0.4771, 0.4537, 0.8349], ["O", 0.6447, 0.8243, 0.9652], ["O", 0.1012, 0.6596, 0.9023], ["Ta", 0.2636, 0.87, 0.8941]]}, "structure_after_r2scan": {"lattice_angstrom": [[9.228, 5.328, 0.0], [-9.228, 5.328, 0.0], [0.0, 0.0, 45.893]], "sites_fractional": [["Si", 0.9977, 0.5, 0.5964], ["Si", 0.1603, 0.8327, 0.5976], ["Si", 0.9948, 0.9948, 0.5976], ["Si", 0.1628, 0.3356, 0.5977], ["Si", 0.3287, 0.6658, 0.5977], ["Si", 0.3331, 0.1657, 0.5966], ["Si", 0.4954, 0.4988, 0.5974], ["Si", 0.6652, 0.8344, 0.5977], ["Si", 0.499, 0.0016, 0.5967], ["Si", 0.6657, 0.3327, 0.5964], ["Si", 0.8325, 0.6671, 0.5971], ["Si", 0.8323, 0.1625, 0.5973], ["C", 0.1643, 0.6677, 0.5836], ["C", 0.3303, 0.998, 0.5836], ["C", 0.1643, 0.1665, 0.5855], ["C", 0.331, 0.5, 0.5837], ["C", 0.497, 0.8327, 0.5846], ["C", 0.4987, 0.3343, 0.5835], ["C", 0.6633, 0.6654, 0.5847], ["C", 0.8317, 0.9978, 0.5829], ["C", 0.6669, 0.1665, 0.5834], ["C", 0.8312, 0.4995, 0.5837], ["C", 0.9971, 0.8327, 0.5825], ["C", 0.9964, 0.3321, 0.5835], ["Si", 0.1664, 0.6672, 0.5425], ["Si", 0.3325, 0.9991, 0.5424], ["Si", 0.1659, 0.1665, 0.543], ["Si", 0.3329, 0.5, 0.5425], ["Si", 0.4993, 0.8331, 0.5427], ["Si", 0.4998, 0.3337, 0.5423], ["Si", 0.666, 0.6665, 0.5428], ["Si", 0.8331, 0.9993, 0.5423], ["Si", 0.6671, 0.1666, 0.5423], ["Si", 0.8331, 0.4999, 0.5423], ["Si", 0.9994, 0.8332, 0.5421], ["Si", 0.9992, 0.3328, 0.5424], ["C", 0.1667, 0.5, 0.5287], ["C", 0.3333, 0.8333, 0.5287], ["C", 0.1667, 1.0, 0.5287], ["C", 0.3333, 0.3333, 0.5287], ["C", 0.5, 0.6667, 0.5287], ["C", 0.5, 0.1667, 0.5287], ["C", 0.6667, 0.5, 0.5287], ["C", 0.8333, 0.8333, 0.5287], ["C", 0.6667, 1.0, 0.5287], ["C", 0.8333, 0.3333, 0.5287], ["C", 0.0, 0.6667, 0.5287], ["C", 0.0, 0.1667, 0.5287], ["Si", 0.1667, 0.5, 0.4874], ["Si", 0.3333, 0.8333, 0.4874], ["Si", 0.1667, 1.0, 0.4874], ["Si", 0.3333, 0.3333, 0.4874], ["Si", 0.5, 0.6667, 0.4874], ["Si", 0.5, 0.1667, 0.4874], ["Si", 0.6667, 0.5, 0.4874], ["Si", 0.8333, 0.8333, 0.4874], ["Si", 0.6667, 1.0, 0.4874], ["Si", 0.8333, 0.3333, 0.4874], ["Si", 0.0, 0.6667, 0.4874], ["Si", 0.0, 0.1667, 0.4874], ["C", 0.1667, 0.6667, 0.4737], ["C", 0.3333, 0.0, 0.4737], ["C", 0.1667, 0.1667, 0.4737], ["C", 0.3333, 0.5, 0.4737], ["C", 0.5, 0.8333, 0.4737], ["C", 0.5, 0.3333, 0.4737], ["C", 0.6667, 0.6667, 0.4737], ["C", 0.8333, 0.0, 0.4737], ["C", 0.6667, 0.1667, 0.4737], ["C", 0.8333, 0.5, 0.4737], ["C", 0.0, 0.8333, 0.4737], ["C", 0.0, 0.3333, 0.4737], ["Si", 0.1667, 0.6667, 0.4325], ["Si", 0.3333, 0.0, 0.4325], ["Si", 0.1667, 0.1667, 0.4325], ["Si", 0.3333, 0.5, 0.4325], ["Si", 0.5, 0.8333, 0.4325], ["Si", 0.5, 0.3333, 0.4325], ["Si", 0.6667, 0.6667, 0.4325], ["Si", 0.8333, 0.0, 0.4325], ["Si", 0.6667, 0.1667, 0.4325], ["Si", 0.8333, 0.5, 0.4325], ["Si", 0.0, 0.8333, 0.4325], ["Si", 0.0, 0.3333, 0.4325], ["C", 1.0, 0.5, 0.4189], ["C", 0.1667, 0.8333, 0.4189], ["C", 0.0, 0.0, 0.4189], ["C", 0.1667, 0.3333, 0.4189], ["C", 0.3333, 0.6667, 0.4189], ["C", 0.3333, 0.1667, 0.4189], ["C", 0.5, 0.5, 0.4189], ["C", 0.6667, 0.8333, 0.4189], ["C", 0.5, 1.0, 0.4189], ["C", 0.6667, 0.3333, 0.4189], ["C", 0.8333, 0.6667, 0.4189], ["C", 0.8333, 0.1667, 0.4189], ["Si", 1.0, 0.5, 0.3777], ["Si", 0.1667, 0.8333, 0.3777], ["Si", 0.0, 0.0, 0.3777], ["Si", 0.1667, 0.3333, 0.3777], ["Si", 0.3333, 0.6667, 0.3777], ["Si", 0.3333, 0.1667, 0.3777], ["Si", 0.5, 0.5, 0.3777], ["Si", 0.6667, 0.8333, 0.3777], ["Si", 0.5, 1.0, 0.3777], ["Si", 0.6667, 0.3333, 0.3777], ["Si", 0.8333, 0.6667, 0.3777], ["Si", 0.8333, 0.1667, 0.3777], ["C", 0.1667, 0.6667, 0.3639], ["C", 0.3333, 0.0, 0.3639], ["C", 0.1667, 0.1667, 0.3639], ["C", 0.3333, 0.5, 0.3639], ["C", 0.5, 0.8333, 0.3639], ["C", 0.5, 0.3333, 0.3639], ["C", 0.6667, 0.6667, 0.3639], ["C", 0.8333, 0.0, 0.3639], ["C", 0.6667, 0.1667, 0.3639], ["C", 0.8333, 0.5, 0.3639], ["C", 0.0, 0.8333, 0.3639], ["C", 0.0, 0.3333, 0.3639], ["H", 0.1667, 0.6667, 0.3406], ["H", 0.3333, 0.0, 0.3406], ["H", 0.1667, 0.1667, 0.3406], ["H", 0.3333, 0.5, 0.3406], ["H", 0.5, 0.8333, 0.3406], ["H", 0.5, 0.3333, 0.3406], ["H", 0.6667, 0.6667, 0.3406], ["H", 0.8333, 0.0, 0.3406], ["H", 0.6667, 0.1667, 0.3406], ["H", 0.8333, 0.5, 0.3406], ["H", 0.0, 0.8333, 0.3406], ["H", 0.0, 0.3333, 0.3406], ["Si", 0.9981, 0.4995, 0.9982], ["Si", 0.1634, 0.8318, 0.9979], ["Si", 0.0026, 0.9996, 0.9997], ["Si", 0.1734, 0.3348, 0.9997], ["Si", 0.3356, 0.6671, 0.0005], ["Si", 0.3369, 0.1699, 0.0006], ["Si", 0.5039, 0.4997, 0.0005], ["Si", 0.665, 0.8306, 0.0009], ["Si", 0.5022, 0.9998, 0.0011], ["Si", 0.6713, 0.3324, 0.9997], ["Si", 0.8349, 0.6667, 0.0004], ["Si", 0.8359, 0.1663, 0.9997], ["C", 0.166, 0.6659, 0.0119], ["C", 0.3333, 0.9992, 0.0123], ["C", 0.1687, 0.167, 0.014], ["C", 0.337, 0.5017, 0.0139], ["C", 0.5005, 0.8335, 0.0148], ["C", 0.5046, 0.3332, 0.0136], ["C", 0.6683, 0.6666, 0.0138], ["C", 0.8344, 0.9991, 0.0126], ["C", 0.669, 0.1656, 0.0138], ["C", 0.8346, 0.4996, 0.0137], ["C", 0.001, 0.8332, 0.0138], ["C", 0.0035, 0.3345, 0.0122], ["Si", 0.1658, 0.6663, 0.0541], ["Si", 0.3327, 0.9995, 0.0544], ["Si", 0.1669, 0.1666, 0.0548], ["Si", 0.3339, 0.5003, 0.0548], ["Si", 0.4999, 0.8332, 0.0553], ["Si", 0.501, 0.3332, 0.0548], ["Si", 0.6668, 0.6665, 0.0549], ["Si", 0.8335, 0.9998, 0.0545], ["Si", 0.6671, 0.1664, 0.0549], ["Si", 0.8336, 0.4998, 0.0547], ["Si", 0.0004, 0.8333, 0.0546], ["Si", 0.0008, 0.3338, 0.0542], ["C", 0.1667, 0.5, 0.0685], ["C", 0.3333, 0.8333, 0.0685], ["C", 0.1667, 1.0, 0.0685], ["C", 0.3333, 0.3333, 0.0685], ["C", 0.5, 0.6667, 0.0685], ["C", 0.5, 0.1667, 0.0685], ["C", 0.6667, 0.5, 0.0685], ["C", 0.8333, 0.8333, 0.0685], ["C", 0.6667, 1.0, 0.0685], ["C", 0.8333, 0.3333, 0.0685], ["C", 0.0, 0.6667, 0.0685], ["C", 0.0, 0.1667, 0.0685], ["Si", 0.1667, 0.5, 0.1097], ["Si", 0.3333, 0.8333, 0.1097], ["Si", 0.1667, 1.0, 0.1097], ["Si", 0.3333, 0.3333, 0.1097], ["Si", 0.5, 0.6667, 0.1097], ["Si", 0.5, 0.1667, 0.1097], ["Si", 0.6667, 0.5, 0.1097], ["Si", 0.8333, 0.8333, 0.1097], ["Si", 0.6667, 1.0, 0.1097], ["Si", 0.8333, 0.3333, 0.1097], ["Si", 0.0, 0.6667, 0.1097], ["Si", 0.0, 0.1667, 0.1097], ["C", 0.1667, 0.6667, 0.1235], ["C", 0.3333, 0.0, 0.1235], ["C", 0.1667, 0.1667, 0.1235], ["C", 0.3333, 0.5, 0.1235], ["C", 0.5, 0.8333, 0.1235], ["C", 0.5, 0.3333, 0.1235], ["C", 0.6667, 0.6667, 0.1235], ["C", 0.8333, 0.0, 0.1235], ["C", 0.6667, 0.1667, 0.1235], ["C", 0.8333, 0.5, 0.1235], ["C", 0.0, 0.8333, 0.1235], ["C", 0.0, 0.3333, 0.1235], ["Si", 0.1667, 0.6667, 0.1646], ["Si", 0.3333, 0.0, 0.1646], ["Si", 0.1667, 0.1667, 0.1646], ["Si", 0.3333, 0.5, 0.1646], ["Si", 0.5, 0.8333, 0.1646], ["Si", 0.5, 0.3333, 0.1646], ["Si", 0.6667, 0.6667, 0.1646], ["Si", 0.8333, 0.0, 0.1646], ["Si", 0.6667, 0.1667, 0.1646], ["Si", 0.8333, 0.5, 0.1646], ["Si", 0.0, 0.8333, 0.1646], ["Si", 0.0, 0.3333, 0.1646], ["C", 1.0, 0.5, 0.1782], ["C", 0.1667, 0.8333, 0.1782], ["C", 0.0, 0.0, 0.1782], ["C", 0.1667, 0.3333, 0.1782], ["C", 0.3333, 0.6667, 0.1782], ["C", 0.3333, 0.1667, 0.1782], ["C", 0.5, 0.5, 0.1782], ["C", 0.6667, 0.8333, 0.1782], ["C", 0.5, 1.0, 0.1782], ["C", 0.6667, 0.3333, 0.1782], ["C", 0.8333, 0.6667, 0.1782], ["C", 0.8333, 0.1667, 0.1782], ["Si", 1.0, 0.5, 0.2195], ["Si", 0.1667, 0.8333, 0.2195], ["Si", 0.0, 0.0, 0.2195], ["Si", 0.1667, 0.3333, 0.2195], ["Si", 0.3333, 0.6667, 0.2195], ["Si", 0.3333, 0.1667, 0.2195], ["Si", 0.5, 0.5, 0.2195], ["Si", 0.6667, 0.8333, 0.2195], ["Si", 0.5, 1.0, 0.2195], ["Si", 0.6667, 0.3333, 0.2195], ["Si", 0.8333, 0.6667, 0.2195], ["Si", 0.8333, 0.1667, 0.2195], ["C", 0.1667, 0.6667, 0.2332], ["C", 0.3333, 0.0, 0.2332], ["C", 0.1667, 0.1667, 0.2332], ["C", 0.3333, 0.5, 0.2332], ["C", 0.5, 0.8333, 0.2332], ["C", 0.5, 0.3333, 0.2332], ["C", 0.6667, 0.6667, 0.2332], ["C", 0.8333, 0.0, 0.2332], ["C", 0.6667, 0.1667, 0.2332], ["C", 0.8333, 0.5, 0.2332], ["C", 0.0, 0.8333, 0.2332], ["C", 0.0, 0.3333, 0.2332], ["H", 0.1667, 0.6667, 0.2565], ["H", 0.3333, 0.0, 0.2565], ["H", 0.1667, 0.1667, 0.2565], ["H", 0.3333, 0.5, 0.2565], ["H", 0.5, 0.8333, 0.2565], ["H", 0.5, 0.3333, 0.2565], ["H", 0.6667, 0.6667, 0.2565], ["H", 0.8333, 0.0, 0.2565], ["H", 0.6667, 0.1667, 0.2565], ["H", 0.8333, 0.5, 0.2565], ["H", 0.0, 0.8333, 0.2565], ["H", 0.0, 0.3333, 0.2565], ["O", 0.0162, 0.0039, 0.9643], ["O", 0.339, 0.5066, 0.9178], ["Ta", 0.4039, 0.563, 0.8389], ["O", 0.3998, 0.262, 0.6835], ["O", 0.1846, 0.9465, 0.7453], ["O", 0.5037, 0.3542, 0.9094], ["O", 0.5086, 0.9912, 0.9646], ["O", 0.5268, 0.1966, 0.8536], ["Zr", 0.1737, 0.0245, 0.9379], ["O", 0.1077, 0.6494, 0.7835], ["O", 0.6475, 0.4985, 0.6809], ["O", 0.8253, 0.3973, 0.7375], ["O", 0.6521, 0.0765, 0.7556], ["O", 0.8392, 0.8433, 0.678], ["O", 0.9411, 0.7836, 0.7796], ["O", 0.9833, 0.1307, 0.6812], ["O", 0.139, 0.8341, 0.6329], ["O", 0.0851, 0.8708, 0.9053], ["O", 0.2618, 0.4271, 0.6851], ["O", 0.806, 0.4664, 0.9129], ["O", 0.3506, 0.6826, 0.9647], ["O", 0.9173, 0.2049, 0.7366], ["O", 0.6907, 0.3237, 0.9643], ["O", 0.3636, 0.6658, 0.7622], ["Ta", 0.1697, 0.514, 0.7777], ["O", 0.2441, 0.66, 0.6889], ["O", 0.1815, 0.463, 0.7366], ["O", 0.2528, 0.4724, 0.8079], ["O", 0.1972, 0.9629, 0.8136], ["O", 0.3553, 0.1684, 0.6322], ["Ta", 0.1501, 0.5033, 0.6568], ["O", 0.4562, 0.1377, 0.7332], ["O", 0.9894, 0.3419, 0.7846], ["Ta", 0.8323, 0.3167, 0.9384], ["O", 0.9783, 0.9743, 0.6334], ["O", 0.6549, 0.3217, 0.6324], ["O", 0.6581, 0.5353, 0.7937], ["O", 0.494, 0.722, 0.8145], ["O", 0.8447, 0.6747, 0.6324], ["Ta", 0.6328, 0.3242, 0.8888], ["O", 0.4517, 0.2014, 0.8026], ["O", 0.3395, 0.1823, 0.9644], ["O", 0.3589, 0.0153, 0.9161], ["O", 0.2014, 0.3414, 0.9646], ["O", 0.5365, 0.6606, 0.8698], ["Ta", 0.7862, 0.4772, 0.7016], ["O", 0.8223, 0.9234, 0.8597], ["Ta", 0.807, 0.9918, 0.6608], ["O", 0.6836, 0.0159, 0.6877], ["O", 0.6717, 0.8486, 0.6332], ["O", 0.0123, 0.368, 0.9138], ["O", 0.9423, 0.6347, 0.6841], ["O", 0.5016, 0.4874, 0.9651], ["Ta", 0.2731, 0.0853, 0.7134], ["O", 0.7201, 0.4534, 0.8556], ["O", 0.1957, 0.2025, 0.7236], ["O", 0.0081, 0.5038, 0.6324], ["O", 0.6909, 0.2033, 0.9082], ["Ta", 0.5037, 0.8414, 0.9429], ["O", 0.4797, 0.4911, 0.6341], ["O", 0.8341, 0.1432, 0.6327], ["O", 0.8375, 0.6662, 0.9652], ["O", 0.2332, 0.5232, 0.8636], ["O", 0.9803, 0.4932, 0.9619], ["Ta", 0.8093, 0.2692, 0.7658], ["O", 0.151, 0.8352, 0.962], ["Ta", 0.4149, 0.03, 0.8227], ["O", 0.3097, 0.651, 0.6333], ["O", 0.7539, 0.5896, 0.7315], ["Ta", 0.0615, 0.2719, 0.7094], ["Ta", 0.1862, 0.5281, 0.9023], ["O", 0.461, 0.8528, 0.7252], ["Ta", 0.352, 0.6406, 0.7177], ["O", 0.1584, 0.357, 0.6332], ["Ta", 0.1501, 0.851, 0.7809], ["Ta", 0.5052, 0.1717, 0.6554], ["Ta", 0.9848, 0.8128, 0.6602], ["Ta", 0.6039, 0.3705, 0.821], ["O", 0.5022, 0.614, 0.7032], ["O", 0.6401, 0.9056, 0.9116], ["O", 0.3549, 0.8978, 0.7856], ["Zr", 0.9293, 0.6725, 0.9281], ["O", 0.7347, 0.3301, 0.797], ["O", 0.8384, 0.1787, 0.9636], ["O", 0.7984, 0.7226, 0.9072], ["O", 0.5058, 0.0252, 0.6325], ["O", 0.3508, 0.7526, 0.9102], ["Ta", 0.3533, 0.3596, 0.9379], ["Ta", 0.7094, 0.8091, 0.8867], ["O", 0.6617, 0.2612, 0.6898], ["O", 0.5755, 0.0089, 0.8147], ["Ta", 0.5613, 0.0527, 0.7143], ["O", 0.2147, 0.1989, 0.9158], ["O", 0.4113, 0.0189, 0.686], ["Zr", 0.5321, 0.8632, 0.7809], ["O", 0.1364, 0.9529, 0.6867], ["O", 0.3232, 0.8997, 0.8561], ["O", 0.6768, 0.8005, 0.7645], ["Ta", 0.4551, 0.4575, 0.6741], ["O", 0.0061, 0.3954, 0.6873], ["Ta", 0.7532, 0.679, 0.7664], ["O", 0.4612, 0.4261, 0.8341], ["O", 0.6433, 0.8229, 0.9652], ["O", 0.0941, 0.6467, 0.9023], ["Ta", 0.2553, 0.8556, 0.8943]]}, "definitions": "The barrier for holes is the channel's valence edge less the insulator's, and that for electrons is the insulator's conduction edge less the channel's. By our own rule, the glass's valence edge passes over one filled level for every 20 anions, which in oxides usually puts it 0.2 to 0.7 eV under the highest, and with nitrogen can put it further. Its conduction edge passes over up to as many empty levels that are spread over fewer than ten atoms.", "notes_on_the_results": {"known_limit": "Against 12 measured cases on GaN and SiC, ten of this method's conduction edges were within about 0.8 eV, as often high as low. MgO's was about 3 eV too low, and that of an oxide of Al and Ti 1.5 eV too high. So a change in the barrier for electrons between insulators was no better than predicting none. "}, "run_times": ["r²SCAN and HSE06 on the channel's crystal (8 atoms): 8 s on 16 vCPUs (Intel Xeon).", "melt, quench and vibrations of the glass with PET-MAD, 6 runs (100 atoms): 765 to 1,054 s each on 4 vCPUs (Intel Xeon).", "r²SCAN relaxation of the glass in the DFT code, 6 runs (100 atoms): 142 to 385 s each on 16 vCPUs (AMD EPYC, Intel Xeon).", "levels of the glass in the DFT code, once with HSE06 and twice with dielectric-dependent PBE0, 6 runs (100 atoms): 244 to 753 s each on 16 vCPUs (AMD EPYC, Intel Xeon).", "melt and quench of the insulator on the channel with PET-MAD, 10 runs (273 atoms): 821 to 1,779 s each on 16 vCPUs (AMD EPYC, Intel Xeon).", "r²SCAN relaxation of the stack in the DFT code, 10 runs (369 atoms): 221 to 533 s each on 16 vCPUs (AMD EPYC, Intel Xeon)."]}